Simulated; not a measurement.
{"formula": "Ba5ZrN4F2", "space_group": "Amm2", "property": "Seebeck coefficient against doping and temperature", "of": {"carriers": "holes"}, "method": {"name": "Boltzmann equation at a constant relaxation time, on HSE06's bands with spin–orbit coupling, as our own script fitted them to its levels and r²SCAN's", "program": "The DFT code and BoltzTraP2 26.3.1", "known_error": "In our only tests with gaps over 1 eV in r²SCAN, on three oxides and TiCoSb, whose gaps reach 2.2 eV, it fell short of all 14 measured coefficients, typically by a third."}, "notes": ["BoltzTraP2 interpolated the bands from 123 k-points that symmetry leaves distinct, and misses further points near the edges by about 2 meV.", "Each mass is that of one parabolic band with as many holes and the same conductivity or Seebeck coefficient.", "While one sign of carrier conducts, the coefficient depends on how the relaxation time changes with energy, and not on its length. The second set of values has scattering in proportion to the density of states, which in doped crystals missed measurements by more, nearly always falling short, and sometimes had the wrong sign.", "Doping only moves the Fermi level in the static crystal's bands, which is crude at 10²¹ per cm³. Phonon drag and polarons are left out, and whether the crystal can be so doped or so heated isn't calculated.", "The remaining notes are on the crystal's structure and ground state.", "The gap in r²SCAN is typically 20 to 30% too narrow, by our tests."], "caution": "Some of these results are doubtful; see the notes after them.", "structure": {"cell": {"a": 7.802, "b": 10.595, "c": 6.431}, "sites": [["Ba", "2a", 0, 0, 0], ["Ba", "8f", 0.2785, 0.1802, 0.4903], ["Zr", "2b", 0.5, 0, 0.0132], ["N", "4c", 0.2805, 0, 0.2041], ["N", "4e", 0.5, 0.1608, 0.8215], ["F", "4d", 0, 0.2116, 0.7641]], "relaxed_in": "r²SCAN", "starting_structure": "a calculated one from the Alexandria database"}, "values": {"net_doping_per_cm3": [1e+18, 1e+19, 1e+20, 1e+21], "seebeck_coefficient_microvolt_per_K": {"300 K": [578, 380, 183, 60], "600 K": [656, 458, 262, 109], "900 K": [715, 517, 321, 147]}, "seebeck_coefficient_with_scattering_by_density_of_states_microvolt_per_K": {"300 K": [556, 358, 164, -4], "600 K": [610, 411, 212, 31], "900 K": [651, 452, 254, 69]}, "seebeck_coefficient_by_axis_microvolt_per_K": {"a": {"300 K": [636, 446, 326, 167], "600 K": [861, 663, 460, 207], "900 K": [842, 643, 441, 214]}, "b": {"300 K": [575, 376, 179, 49], "600 K": [647, 449, 253, 96], "900 K": [703, 505, 309, 135]}, "c": {"300 K": [581, 382, 184, 40], "600 K": [644, 446, 249, 86], "900 K": [697, 499, 303, 129]}}, "conductivity_over_relaxation_time_1e18_per_ohm_m_s": {"300 K": [0.022, 0.22, 2.2, 16], "600 K": [0.02, 0.2, 1.9, 15], "900 K": [0.016, 0.16, 1.6, 13]}, "conductivity_over_relaxation_time_by_axis_1e18_per_ohm_m_s": {"a": {"300 K": [0.00073, 0.0072, 0.068, 6.0], "600 K": [0.0028, 0.028, 0.32, 7.3], "900 K": [0.0051, 0.051, 0.54, 7.2]}, "b": {"300 K": [0.034, 0.34, 3.4, 22], "600 K": [0.029, 0.29, 2.8, 20], "900 K": [0.023, 0.23, 2.2, 17]}, "c": {"300 K": [0.032, 0.32, 3.2, 21], "600 K": [0.028, 0.28, 2.7, 18], "900 K": [0.021, 0.21, 2.1, 16]}}, "undoped_seebeck_coefficient_microvolt_per_K": {"900 K": -434}, "undoped_seebeck_coefficient_with_scattering_by_density_of_states_microvolt_per_K": {"900 K": -905}, "undoped_seebeck_coefficient_by_axis_microvolt_per_K": {"a": {"900 K": -858}, "b": {"900 K": -436}, "c": {"900 K": 18}}, "undoped_conductivity_over_relaxation_time_1e18_per_ohm_m_s": {"900 K": 8.3e-05}, "undoped_conductivity_over_relaxation_time_by_axis_1e18_per_ohm_m_s": {"a": {"900 K": 7e-05}, "b": {"900 K": 0.00012}, "c": {"900 K": 6.5e-05}}, "undoped_carriers_of_each_sign_per_cm3": {"900 K": 1500000000000000.0}, "fermi_level_below_the_valence_band_top_eV": {"300 K": [-0.11, -0.05, 0.02, 0.17], "600 K": [-0.28, -0.16, -0.03, 0.15], "900 K": [-0.47, -0.29, -0.11, 0.11]}, "conductivity_mass_in_electron_masses": {"300 K": [1.3, 1.3, 1.3, 1.7], "600 K": [1.4, 1.4, 1.5, 1.8], "900 K": [1.7, 1.7, 1.8, 2.1]}, "seebeck_mass_in_electron_masses": {"300 K": [1.9, 1.9, 1.8, 2.0], "600 K": [1.8, 1.8, 1.7, 2.0], "900 K": [1.9, 1.9, 1.9, 2.0]}, "highest_power_factor_over_relaxation_time_1e10_W_per_m_K2_s": {"300 K": 7.5, "600 K": 18, "900 K": 29}, "doping_at_that_power_factor_per_cm3": {"300 K": 1e+20, "600 K": 1e+21, "900 K": 9e+20}, "seebeck_coefficient_at_that_power_factor_microvolt_per_K": {"300 K": 170, "600 K": 109, "900 K": 154}, "gap_of_these_bands_eV": 1.81}, "ground_state": {"method": "r²SCAN", "program": "dft", "energy_above_hull_meV_per_atom": 35, "magnetic_order": "none"}, "notes_on_the_results": {"notes": ["The bands are r²SCAN's, corrected by a fit to HSE06's own levels at 38 k-points. Near the edges the fit misses a point that is left out of it by about 8 meV, on average.", "The bands have a gap of 1.81 eV, against a gap of 1.28 eV in r²SCAN with spin–orbit coupling.", "Within 0.3 eV of their top, the valence bands have maxima at the zone-boundary point k = (0.5, 0, 0) (one valley) and at Γ (one valley, 0.15 eV lower). Here k is in the reciprocal axes of the conventional cell. Valleys with a barrier of under 15 meV between them count as one.", "The undoped values hang on the gap, and the coefficient above all on the assumption that electrons and holes have the same relaxation time. At 900 K they hold only for a perfect crystal, since a real one's defects can outnumber so few carriers. At 900 K the coefficient can be tens of μV/K off, since the sums count no state over 18 kT from the Fermi level. At 300 and 600 K the gap is too wide for the sums to give them.", "The values without an axis are for grains of all orientations side by side. It can conduct under 5% as well along a as it does at best, so the coefficient there is of little use.", "The highest power factor is sought among the dopings of 10¹⁷ to 10²¹ per cm³ that give the coefficient the carriers' own sign, and leave the Fermi level within 0.5 eV of the gap. At 600 K it is still rising at one of those limits."]}, "run_times": {"this_property": ["r²SCAN+SOC single point with band energies, 6 runs (12 atoms, 45 k-points): from 11 s (bands at 34 k-points) to 35 s (bands at 79 k-points) on 16 vCPUs, summing to 2.0 min.", "Gaussian-process model of a hybrid's correction to the bands, 3 runs: 1 s each on 4 vCPUs (AMD EPYC), summing to 3 s.", "HSE06+SOC single point with band energies, 2 runs (12 atoms, 3×3×3 k-mesh, light settings): 77 s (bands at 12 k-points) and 2.3 min (bands at 18 k-points) on 16 vCPUs (AMD EPYC).", "BoltzTraP2, band interpolation and Boltzmann transport (12 atoms, 16 bands, 123 irreducible k-points): 4 s on 4 vCPUs (AMD EPYC).", "BoltzTraP2, band interpolation and search for valleys (12 atoms, 16 bands, 123 irreducible k-points): 2 s on 4 vCPUs (AMD EPYC).", "Together these used 90 vCPU-minutes."]}}